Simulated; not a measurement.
{"formula": "CaPdBi", "space_group": "F-43m", "property": "optical response and colour of a metal", "method": {"name": "r²SCAN+rVV10", "program": "dft", "known_error": "In our tests on 21 metals, its reflectance near 633 nm missed the measured one by 4 percentage points in the median, but by 19 to 28 in copper, TiN and AuAl₂, and in an earlier test by 38 in VN."}, "notes": ["The spectrum is that of independent particles, without local fields or spin–orbit coupling. The free electrons' damping isn't calculated, but taken as 0.1 eV. The transitions between bands are smeared by 0.1 eV, and their lifetimes, which would smooth peaks and dips, are left out.", "A reflectance is a flat surface's at normal incidence, and the colour is that of its mirror reflection in daylight. They and ε are means over polarisations. The film is free-standing and has that mean ε, and the sunlight is AM1.5G. The sphere is far smaller than the wavelength, and a value for a range is a mean over photon energy. The dip is the lowest clear local minimum from 390 to 750 nm, and its place is only rough.", "The lowest plasmon is taken as the first energy at which ε₁ rises through zero with an ε₂ under 2, or under 5 if that zero is sharp. The strongest peak of energy loss can lie far higher."], "caution": "The crystal's structure or ground state is in some doubt; see the notes after the results.", "structure": {"cell": {"a": 6.716}, "sites": [["Ca", "4a", 0, 0, 0], ["Pd", "4c", 0.25, 0.25, 0.25], ["Bi", "4b", 0.5, 0.5, 0.5]], "relaxed_in": "r²SCAN+rVV10", "starting_structure": "a calculated one from the Alexandria database"}, "values": {"unscreened_plasma_energy_of_free_electrons_eV": 4.6, "lowest_plasmon_eV": 1.77, "interband_onset_eV": null, "width_of_clear_window_above_plasmon_eV": 0.0, "reflectance_percent": {"450 nm": 38, "550 nm": 24, "633 nm": 11, "650 nm": 10}, "permittivity_at_633_nm": {"ε1": 3.0, "ε2": 1.7}, "dip_in_reflectance": {"wavelength_nm": 660, "reflectance_percent": 10}, "interband_ε2": {"0.5 eV": 5.2, "0.75 eV": 14, "1 eV": 15, "1.25 eV": 5.6, "1.5 eV": 3.1, "2 eV": 1.4, "3 eV": 12, "5 eV": 8.9}, "colour_CIELAB": {"L*": 55, "a*": -10, "b*": -21, "C*": 24}, "sunlight_absorbed_by_an_opaque_piece_percent": 52, "daylight_through_a_10_nm_film_percent": 67, "absorption_of_a_small_sphere_in_water_um2_per_um3": {"400 to 700 nm": 10, "700 to 1350 nm": 21}, "mean_interband_ε2_from_800_to_2500_nm": 9.7}, "ground_state": {"method": "r²SCAN+rVV10", "program": "dft", "energy_above_hull_meV_per_atom": 54, "magnetic_order": "none"}, "notes_on_the_results": {"notes": ["With the transitions between bands, the lowest plasmon lies at 1.77 eV, where the mean ε₁ rises through zero and ε₂, with the free electrons' part, is 2.2. With such a loss a zero counts only if its width is under a fifth of its energy, and this one's width is 0.28 eV, which depends on the assumed damping.", "Up to 8 eV, the mean ε₂ of the transitions between bands has local peaks of 27 at 0.9 eV, 12 at 3.0 eV, 8.9 at 5.0 eV and 9.0 at 5.8 eV. It is already over 1 at 0.3 eV, the lowest energy that is looked at, so no onset is given. It is over 1 at the plasmon, so no clear window, in which it would stay under 1, opens there.", "Between 0.5 and 5 eV, a small sphere of it in water absorbs with its most prominent peak at 1.60 eV, where its cross-section for each volume is 54 μm² per μm³ and ε is −2.8 + 3.0i. The sphere's plasmon needs ε₁ near −3.5 and a small ε₂.", "The remaining notes are on the crystal's structure and ground state.", "The crystal lies 54 meV per atom above another structure of this formula, one from the Materials Project in space group Pnma.", "Spin–orbit coupling takes the ground state's density of states at the Fermi level from 0.71 to 0.57 per eV per atom."]}, "run_times": {"this_property": ["r²SCAN+rVV10 single point with independent-particle optics (3 atoms, 9×9×9 k-mesh, 54 bands, k·p interpolation between the k-points): 14 s on 4 vCPUs (Intel Xeon)."]}}